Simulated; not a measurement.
{"material": "RhSn₂ on ZnSe(110)", "family": "metallic compounds on III–V and II–VI semiconductors", "design": {"semiconductor": "ZnSe", "face": "(110)", "contact": "RhSn2"}, "name": "RhSn₂ on ZnSe(110)", "semiconductor": "ZnSe", "semiconductor_face": "(110)", "contact": "RhSn2", "contact_structure": "relaxed from COD 1523795", "contact_space_group": "I4/mcm", "spin": "none, so any magnetic order is left out", "terminating_element": null, "segregated_element": null, "method": "Periodic cells of alternating semiconductor and contact, each with two interfaces and its own orientation of the contact, which takes the strain. The learned potential PET-MAD chose each cell's endings and arrangement. Our DFT code then relaxed all but the semiconductor's middle in r²SCAN (PAW, 480 eV). A barrier joins r²SCAN's Fermi level to the bulk's HSE06 band edges through the electrostatic potential in that middle, with spin–orbit coupling in the valence edge. It and the interface energy are means of the cell's two interfaces. The interface energy is against the bulk semiconductor and the strained contact, whose strain energy is the learned potential's, at the chemical potentials given, which are in the middle of any range that is left free, and against the pure element for any added atoms. That with no reservoir has each cell at the potentials that favour it least, of those that the two crystals allow. A relaxation has settled once its forces are under 0.12 eV/Å and the next step promises under 0.03 eV, or once they are under 0.35 eV/Å and two steps have gained under 0.03 eV.", "check_against_measurements": {"summary": "This method failed its comparison with measurements on such contacts. Against 47 published barriers of cleanly laid contacts on III–V crystals, nearly all pure metals and two on an antimony-covered face, it was 0.30 eV off (root mean square), and 0.19 eV too low on average. The difference between two contacts on one crystal was 0.22 eV off, which is worse than the 0.17 eV of predicting none, though the difference between two semiconductors under one metal did beat that. These compounds, the ordered alloys and interface energies are unchecked. So these values are this method's, and aren't known to be a real contact's.", "properties": {}}, "notes": ["every interface is clean and at 0 K; the search lets the outer 3 to 4 Å of each crystal mix, which for a reactive metal can take up most or all of the contact, as that may be only 11 Å thick", "the search is short and can miss the lowest arrangement, and the barriers have no image lowering or band bending", "the k-mesh is shifted to leave out the zone's centre, so states at a band's very edge aren't sampled; a negative barrier means that the Fermi level lies in the band, and its size is rough", "VASP supplied the band edges' small steps from the k-mesh to the true extrema, and the spin–orbit shift", "the comparison with measurements above has no II–VI crystal; in a separate one, electron barriers on ZnS, ZnTe and CdTe were nearly 0.4 eV too low"], "electron_barrier_eV": 1.08, "hole_barrier_eV": 1.21, "hse06_band_gap_eV": 2.29, "interface_energy_J_per_m2": 1.03, "interface_energy_with_no_reservoir_J_per_m2": 1.3, "values_are": "means over the cells", "cells_without_a_result": 0, "barrier_standard_error_eV": 0.1, "barrier_standard_error_is": "from the 0.14 eV by which such a contact's cells usually scatter", "chemical_potentials_against_the_elements_eV": {"Zn": -0.85, "Se": -0.85, "Rh": -0.66, "Sn": -0.33}, "cells": [{"contact_face": "(100)", "contact_strains_percent": [3.9, -0.9], "area_angstrom2": 113.5, "formula": "Rh26Se72Sn60Zn70", "electron_barrier_eV": 1.05, "hole_barrier_eV": 1.24, "interface_energy_J_per_m2": 1.08, "k_mesh": [6, 2, 1], "largest_force_eV_per_angstrom": 0.109, "relaxation_settled": true, "thickest_mixed_layer_angstrom": 0.0, "contact_atoms": 86, "contact_atoms_over_3.6_angstrom_from_the_semiconductors": 66, "structure_from_the_learned_potential": {"lattice_angstrom": [[0.0, 5.667, 0.0], [-20.036, 0.0, 0.0], [-9.331, 2.838, 45.005]], "species": ["Sn", "Sn", "Sn", "Sn", "Sn", "Sn", "Rh", "Rh", "Rh", "Rh", "Rh", "Rh", "Sn", "Sn", "Sn", "Sn", "Sn", "Sn", "Sn", "Sn", "Sn", "Sn", "Sn", "Sn", "Rh", "Se", "Zn", "Zn", "Se", "Se", "Zn", "Se", "Se", "Se", "Zn", "Zn", "Se", "Se", "Se", "Zn", "Se", "Zn", "Se", "Zn", "Zn", "Zn", "Zn", "Zn", "Zn", "Zn", "Zn", "Se", "Se", "Se", "Se", "Se", "Se", "Se", "Se", "Se", "Se", "Zn", "Zn", "Zn", "Zn", "Zn", "Se", "Se", "Se", "Se", "Se", "Zn", "Zn", "Zn", "Zn", "Zn", "Se", "Se", "Se", "Se", "Se", "Zn", "Zn", "Zn", "Zn", "Zn", "Se", "Se", "Se", "Se", "Se", "Zn", "Zn", "Zn", "Zn", "Zn", "Se", "Se", "Se", "Se", "Se", "Zn", "Zn", "Zn", "Zn", "Zn", "Se", "Se", "Se", "Se", "Se", "Zn", "Zn", "Zn", "Zn", "Zn", "Se", "Se", "Se", "Se", "Se", "Zn", "Zn", "Zn", "Zn", "Zn", "Se", "Se", "Se", "Se", "Se", "Zn", "Zn", "Zn", "Zn", "Zn", "Zn", "Zn", "Zn", "Zn", "Se", "Se", "Zn", "Se", "Se", "Se", "Se", "Se", "Zn", "Zn", "Zn", "Se", "Se", "Zn", "Se", "Zn", "Zn", "Zn", "Zn", "Se", "Se", "Zn", "Se", "Se", "Se", "Zn", "Se", "Rh", "Sn", "Sn", "Sn", "Sn", "Sn", "Sn", "Sn", "Sn", "Sn", "Sn", "Sn", "Sn", "Rh", "Rh", "Rh", "Rh", "Rh", "Rh", "Sn", "Sn", "Sn", "Sn", "Sn", "Sn", "Sn", "Sn", "Sn", "Sn", "Sn", "Sn", "Rh", "Rh", "Rh", "Rh", "Rh", "Rh", "Sn", "Sn", "Sn", "Sn", "Sn", "Sn", "Sn", "Sn", "Sn", "Sn", "Sn", "Sn", "Rh", "Rh", "Rh", "Rh", "Rh", "Rh", "Sn", "Sn", "Sn", "Sn", "Sn", "Sn"], "cartesian_positions_angstrom": [[-18.213, 2.099, -17.792], [-6.956, 5.039, -17.829], [-0.36, 4.965, -17.799], [-13.747, 4.966, -17.707], [-4.837, 2.102, -17.734], [-11.645, 2.054, -17.693], [-2.655, 0.698, -16.828], [-16.059, 0.712, -16.709], [-2.483, 3.49, -16.705], [-9.174, 0.611, -16.673], [-9.55, 3.396, -16.614], [-15.934, 3.528, -16.506], [-7.142, 2.234, -15.852], [-11.495, 4.926, -15.677], [-0.316, 2.084, -15.723], [-18.166, 4.903, -15.64], [-4.598, 4.845, -15.659], [-13.822, 2.154, -15.543], [-7.962, 4.878, -14.756], [-1.186, 4.997, -14.689], [-17.323, 2.04, -14.614], [-14.924, 5.054, -14.494], [-10.407, 1.898, -14.465], [-3.156, 1.993, -14.408], [-12.706, 0.633, -13.795], [-5.816, 1.431, -13.719], [-13.717, 2.515, -12.248], [-17.963, 2.82, -12.028], [-12.108, 4.481, -12.074], [-15.871, 4.104, -12.052], [-10.141, 3.001, -11.981], [0.003, 4.111, -12.042], [-4.004, 4.437, -12.054], [-8.072, 4.32, -12.015], [-2.131, 2.882, -11.89], [-5.966, 3.036, -11.84], [-17.996, 1.32, -10.096], [-10.078, 1.487, -10.053], [-14.02, 1.425, -10.023], [-15.95, 5.606, -10.069], [-1.984, 1.361, -10.006], [-20.018, 5.571, -10.07], [-6.017, 1.469, -9.963], [-8.052, 5.785, -10.004], [-12.053, 5.675, -9.951], [-4.023, 5.676, -9.975], [-18.023, 2.777, -8.063], [-14.042, 2.833, -8.014], [-1.984, 2.821, -8.021], [-10.016, 2.849, -8.002], [-6.022, 2.873, -7.971], [-16.042, 4.238, -8.033], [-8.031, 4.292, -8.041], [-20.013, 4.226, -8.018], [-12.028, 4.24, -7.992], [-3.996, 4.242, -7.998], [-14.025, 1.417, -6.011], [-10.018, 1.417, -6.011], [-6.011, 1.417, -6.011], [-2.004, 1.417, -6.011], [-18.033, 1.417, -6.011], [-12.022, 0.0, -6.011], [-8.014, 0.0, -6.011], [-4.007, 0.0, -6.011], [0.0, 0.0, -6.011], [-16.029, 0.0, -6.011], [-12.022, 4.25, -4.007], [-8.014, 4.25, -4.007], [-4.007, 4.25, -4.007], [0.0, 4.25, -4.007], [-16.029, 4.25, -4.007], [-10.018, 2.834, -4.007], [-6.011, 2.834, -4.007], [-2.004, 2.834, -4.007], [-18.033, 2.834, -4.007], [-14.025, 2.834, -4.007], [-10.018, 1.417, -2.004], [-6.011, 1.417, -2.004], [-2.004, 1.417, -2.004], [-18.033, 1.417, -2.004], [-14.025, 1.417, -2.004], [-8.014, 0.0, -2.004], [-4.007, 0.0, -2.004], [0.0, 0.0, -2.004], [-16.029, 0.0, -2.004], [-12.022, 0.0, -2.004], [-8.014, 4.25, 0.0], [-4.007, 4.25, 0.0], [0.0, 4.25, 0.0], [-16.029, 4.25, 0.0], [-12.022, 4.25, 0.0], [-6.011, 2.834, 0.0], [-2.004, 2.834, 0.0], [-18.033, 2.834, 0.0], [-14.025, 2.834, 0.0], [-10.018, 2.834, 0.0], [-6.011, 1.417, 2.004], [-2.004, 1.417, 2.004], [-18.033, 1.417, 2.004], [-14.025, 1.417, 2.004], [-10.018, 1.417, 2.004], [-4.007, 0.0, 2.004], [0.0, 0.0, 2.004], [-16.029, 0.0, 2.004], [-12.022, 0.0, 2.004], [-8.014, 0.0, 2.004], [-4.007, 4.25, 4.007], [0.0, 4.25, 4.007], [-16.029, 4.25, 4.007], [-12.022, 4.25, 4.007], [-8.014, 4.25, 4.007], [-2.004, 2.834, 4.007], [-18.033, 2.834, 4.007], [-14.025, 2.834, 4.007], [-10.018, 2.834, 4.007], [-6.011, 2.834, 4.007], [-2.004, 1.417, 6.011], [-18.033, 1.417, 6.011], [-14.025, 1.417, 6.011], [-10.018, 1.417, 6.011], [-6.011, 1.417, 6.011], [0.0, 0.0, 6.011], [-16.029, 0.0, 6.011], [-12.022, 0.0, 6.011], [-8.014, 0.0, 6.011], [-4.007, 0.0, 6.011], [-12.025, 4.251, 7.993], [-7.998, 4.242, 8.011], [-0.014, 4.248, 8.018], [-16.034, 4.264, 8.019], [-4.004, 4.249, 8.04], [-10.008, 2.845, 8.0], [-14.034, 2.848, 8.001], [-18.039, 2.848, 8.0], [-5.994, 2.817, 8.026], [-2.013, 2.818, 8.031], [-12.037, 5.709, 9.953], [-7.999, 5.652, 10.014], [-16.031, 5.696, 10.009], [-0.012, 5.666, 10.018], [-10.008, 1.408, 9.983], [-18.043, 1.418, 9.988], [-3.996, 5.603, 10.09], [-14.044, 1.468, 10.032], [-5.986, 1.386, 10.035], [-2.018, 1.399, 10.054], [-12.028, 4.306, 11.946], [-8.0, 4.19, 11.996], [-10.04, 2.839, 11.962], [-18.066, 2.848, 11.953], [-14.063, 2.96, 11.995], [-20.032, 4.266, 12.032], [-16.091, 4.326, 12.053], [-5.996, 2.742, 12.079], [-3.97, 4.149, 12.123], [-1.92, 2.772, 12.087], [-11.974, 0.2, 13.825], [-8.156, 5.701, 13.883], [-16.157, 5.843, 13.978], [-14.081, 1.482, 13.996], [-10.017, 1.604, 14.04], [-3.934, 5.648, 14.056], [-6.019, 1.258, 14.04], [-1.847, 1.269, 14.066], [-18.122, 1.654, 14.074], [-19.736, 5.359, 14.256], [-11.802, 4.267, 15.705], [-18.721, 3.477, 15.796], [-9.124, 4.814, 16.384], [-16.418, 4.749, 16.459], [-0.886, 2.225, 16.51], [-3.272, 4.876, 16.634], [-7.118, 2.17, 16.669], [-13.973, 2.062, 16.729], [-19.82, 4.991, 17.558], [-10.565, 2.023, 17.627], [-4.111, 2.071, 17.67], [-17.508, 2.11, 17.682], [-6.277, 4.914, 17.728], [-13.136, 5.09, 17.824], [-1.886, 0.699, 18.525], [-8.443, 0.668, 18.651], [-15.176, 3.467, 18.644], [-15.554, 0.585, 18.606], [-2.021, 3.548, 18.738], [-8.624, 3.542, 18.814], [-17.645, 4.905, 19.693], [-10.815, 4.951, 19.687], [-19.752, 2.134, 19.731], [-6.339, 2.143, 19.806], [-12.951, 2.228, 19.787], [-4.153, 4.931, 19.824], [-14.242, 5.006, 20.861], [-7.467, 4.964, 20.893], [-0.847, 4.956, 20.839], [-16.403, 2.092, 20.808], [-9.68, 2.089, 20.861], [-3.024, 2.084, 20.851], [-11.956, 0.726, 21.838], [-5.216, 0.694, 21.936], [-18.686, 0.688, 21.915], [-11.913, 3.589, 21.951], [-5.296, 3.52, 22.01], [-18.607, 3.52, 21.914], [-7.493, 2.104, 22.953], [-0.828, 2.099, 22.947], [-14.186, 2.139, 22.901], [-9.69, 4.97, 22.92], [-3.021, 4.931, 22.97], [-16.424, 4.976, 22.905], [-10.852, 2.11, 24.025], [-4.16, 2.104, 24.109], [-17.53, 2.122, 24.061], [-13.044, 4.991, 24.041], [-6.352, 4.948, 24.095], [-19.751, 4.941, 24.072], [-8.652, 3.525, 25.044], [-1.892, 3.517, 25.091], [-15.267, 3.577, 24.991], [-8.556, 0.697, 25.073], [-1.982, 0.689, 25.119], [-15.3, 0.714, 25.121], [-4.173, 4.963, 26.198], [-17.569, 4.983, 26.109], [-10.825, 4.96, 26.091], [-6.371, 2.088, 26.194], [-19.731, 2.077, 26.185], [-13.041, 2.09, 26.105]]}, "structure_relaxed_in_r2scan": {"lattice_angstrom": [[0.0, 5.667, 0.0], [-20.036, 0.0, 0.0], [-9.366, 2.863, 44.899]], "species": ["Sn", "Sn", "Sn", "Sn", "Sn", "Sn", "Rh", "Rh", "Rh", "Rh", "Rh", "Rh", "Sn", "Sn", "Sn", "Sn", "Sn", "Sn", "Sn", "Sn", "Sn", "Sn", "Sn", "Sn", "Rh", "Se", "Zn", "Zn", "Se", "Se", "Zn", "Se", "Se", "Se", "Zn", "Zn", "Se", "Se", "Se", "Zn", "Se", "Zn", "Se", "Zn", "Zn", "Zn", "Zn", "Zn", "Zn", "Zn", "Zn", "Se", "Se", "Se", "Se", "Se", "Se", "Se", "Se", "Se", "Se", "Zn", "Zn", "Zn", "Zn", "Zn", "Se", "Se", "Se", "Se", "Se", "Zn", "Zn", "Zn", "Zn", "Zn", "Se", "Se", "Se", "Se", "Se", "Zn", "Zn", "Zn", "Zn", "Zn", "Se", "Se", "Se", "Se", "Se", "Zn", "Zn", "Zn", "Zn", "Zn", "Se", "Se", "Se", "Se", "Se", "Zn", "Zn", "Zn", "Zn", "Zn", "Se", "Se", "Se", "Se", "Se", "Zn", "Zn", "Zn", "Zn", "Zn", "Se", "Se", "Se", "Se", "Se", "Zn", "Zn", "Zn", "Zn", "Zn", "Se", "Se", "Se", "Se", "Se", "Zn", "Zn", "Zn", "Zn", "Zn", "Zn", "Zn", "Zn", "Zn", "Se", "Se", "Zn", "Se", "Se", "Se", "Se", "Se", "Zn", "Zn", "Zn", "Se", "Se", "Zn", "Se", "Zn", "Zn", "Zn", "Zn", "Se", "Se", "Zn", "Se", "Se", "Se", "Zn", "Se", "Rh", "Sn", "Sn", "Sn", "Sn", "Sn", "Sn", "Sn", "Sn", "Sn", "Sn", "Sn", "Sn", "Rh", "Rh", "Rh", "Rh", "Rh", "Rh", "Sn", "Sn", "Sn", "Sn", "Sn", "Sn", "Sn", "Sn", "Sn", "Sn", "Sn", "Sn", "Rh", "Rh", "Rh", "Rh", "Rh", "Rh", "Sn", "Sn", "Sn", "Sn", "Sn", "Sn", "Sn", "Sn", "Sn", "Sn", "Sn", "Sn", "Rh", "Rh", "Rh", "Rh", "Rh", "Rh", "Sn", "Sn", "Sn", "Sn", "Sn", "Sn"], "cartesian_positions_angstrom": [[-18.15, 2.063, -17.743], [-6.91, 5.071, -17.784], [-0.344, 4.915, -17.768], [-13.674, 4.949, -17.646], [-4.785, 2.059, -17.695], [-11.634, 2.098, -17.639], [-2.67, 0.628, -16.797], [-16.007, 0.677, -16.717], [-2.425, 3.433, -16.644], [-9.074, 0.594, -16.675], [-9.48, 3.386, -16.606], [-15.892, 3.477, -16.454], [-7.05, 2.244, -15.863], [-11.425, 4.904, -15.656], [-0.251, 2.037, -15.734], [-18.117, 4.844, -15.692], [-4.573, 4.77, -15.6], [-13.763, 2.15, -15.465], [-7.87, 4.868, -14.686], [-1.01, 4.946, -14.715], [-17.33, 1.971, -14.599], [-14.857, 5.043, -14.483], [-10.348, 1.867, -14.488], [-3.15, 1.902, -14.37], [-12.64, 0.592, -13.724], [-5.832, 1.433, -13.681], [-13.747, 2.509, -12.245], [-18.016, 2.855, -12.04], [-12.113, 4.409, -12.036], [-15.898, 4.117, -12.074], [-10.156, 2.938, -11.962], [-0.068, 4.115, -12.012], [-4.026, 4.435, -12.057], [-8.117, 4.286, -11.949], [-2.194, 2.833, -11.918], [-5.99, 3.055, -11.811], [-18.025, 1.331, -10.108], [-10.098, 1.448, -10.022], [-14.043, 1.409, -10.03], [-15.984, 5.609, -10.088], [-2.022, 1.367, -9.986], [-20.06, 5.595, -10.065], [-6.029, 1.455, -9.946], [-8.06, 5.778, -9.986], [-12.075, 5.649, -9.951], [-4.044, 5.663, -9.977], [-18.038, 2.776, -8.073], [-14.063, 2.829, -8.025], [-1.994, 2.831, -8.018], [-10.029, 2.846, -8.003], [-6.032, 2.87, -7.969], [-16.058, 4.242, -8.033], [-8.04, 4.282, -8.019], [-20.021, 4.236, -8.012], [-12.046, 4.23, -7.977], [-4.009, 4.239, -7.984], [-14.025, 1.417, -6.011], [-10.018, 1.417, -6.011], [-6.011, 1.417, -6.011], [-2.004, 1.417, -6.011], [-18.033, 1.417, -6.011], [-12.022, 0.0, -6.011], [-8.014, 0.0, -6.011], [-4.007, 0.0, -6.011], [0.0, 0.0, -6.011], [-16.029, 0.0, -6.011], [-12.022, 4.25, -4.007], [-8.014, 4.25, -4.007], [-4.007, 4.25, -4.007], [0.0, 4.25, -4.007], [-16.029, 4.25, -4.007], [-10.018, 2.834, -4.007], [-6.011, 2.834, -4.007], [-2.004, 2.834, -4.007], [-18.033, 2.834, -4.007], [-14.025, 2.834, -4.007], [-10.018, 1.417, -2.004], [-6.011, 1.417, -2.004], [-2.004, 1.417, -2.004], [-18.033, 1.417, -2.004], [-14.025, 1.417, -2.004], [-8.014, 0.0, -2.004], [-4.007, 0.0, -2.004], [0.0, 0.0, -2.004], [-16.029, 0.0, -2.004], [-12.022, 0.0, -2.004], [-8.014, 4.25, 0.0], [-4.007, 4.25, 0.0], [0.0, 4.25, 0.0], [-16.029, 4.25, 0.0], [-12.022, 4.25, 0.0], [-6.011, 2.834, 0.0], [-2.004, 2.834, 0.0], [-18.033, 2.834, 0.0], [-14.025, 2.834, 0.0], [-10.018, 2.834, 0.0], [-6.011, 1.417, 2.004], [-2.004, 1.417, 2.004], [-18.033, 1.417, 2.004], [-14.025, 1.417, 2.004], [-10.018, 1.417, 2.004], [-4.007, 0.0, 2.004], [0.0, 0.0, 2.004], [-16.029, 0.0, 2.004], [-12.022, 0.0, 2.004], [-8.014, 0.0, 2.004], [-4.007, 4.25, 4.007], [0.0, 4.25, 4.007], [-16.029, 4.25, 4.007], [-12.022, 4.25, 4.007], [-8.014, 4.25, 4.007], [-2.004, 2.834, 4.007], [-18.033, 2.834, 4.007], [-14.025, 2.834, 4.007], [-10.018, 2.834, 4.007], [-6.011, 2.834, 4.007], [-2.004, 1.417, 6.011], [-18.033, 1.417, 6.011], [-14.025, 1.417, 6.011], [-10.018, 1.417, 6.011], [-6.011, 1.417, 6.011], [0.0, 0.0, 6.011], [-16.029, 0.0, 6.011], [-12.022, 0.0, 6.011], [-8.014, 0.0, 6.011], [-4.007, 0.0, 6.011], [-12.039, 4.252, 7.989], [-8.011, 4.254, 8.012], [-0.037, 4.258, 8.021], [-16.051, 4.269, 8.015], [-4.019, 4.263, 8.046], [-10.019, 2.85, 8.0], [-14.052, 2.851, 7.996], [-18.061, 2.857, 7.995], [-6.008, 2.824, 8.028], [-2.034, 2.82, 8.037], [-12.064, 5.712, 9.951], [-8.025, 5.672, 10.019], [-16.062, 5.704, 10.009], [-0.05, 5.678, 10.031], [-10.039, 1.413, 9.974], [-18.077, 1.42, 9.971], [-4.031, 5.618, 10.11], [-14.068, 1.464, 10.011], [-6.014, 1.408, 10.038], [-2.052, 1.414, 10.063], [-12.063, 4.305, 11.938], [-8.06, 4.209, 11.99], [-10.084, 2.836, 11.968], [-18.108, 2.838, 11.948], [-14.096, 2.964, 11.977], [-20.074, 4.269, 12.038], [-16.132, 4.308, 12.028], [-6.06, 2.78, 12.086], [-4.022, 4.176, 12.144], [-1.973, 2.797, 12.109], [-12.026, 0.226, 13.81], [-8.247, 5.677, 13.917], [-16.196, 5.807, 13.97], [-14.146, 1.474, 13.944], [-10.07, 1.617, 14.05], [-4.0, 5.703, 14.078], [-6.112, 1.279, 14.028], [-1.892, 1.306, 14.095], [-18.149, 1.616, 14.042], [-19.766, 5.362, 14.259], [-11.852, 4.278, 15.691], [-18.684, 3.463, 15.746], [-9.169, 4.762, 16.382], [-16.392, 4.742, 16.498], [-0.859, 2.259, 16.503], [-3.295, 4.849, 16.641], [-6.932, 2.12, 16.718], [-13.945, 2.064, 16.684], [-19.77, 5.02, 17.507], [-10.562, 1.98, 17.599], [-4.091, 2.036, 17.756], [-17.464, 2.101, 17.667], [-6.25, 4.892, 17.761], [-13.08, 5.122, 17.852], [-1.847, 0.683, 18.483], [-8.419, 0.644, 18.621], [-15.105, 3.469, 18.668], [-15.518, 0.591, 18.641], [-2.021, 3.547, 18.773], [-8.66, 3.504, 18.805], [-17.672, 4.972, 19.672], [-10.794, 4.947, 19.676], [-19.709, 2.14, 19.696], [-6.355, 2.139, 19.808], [-12.936, 2.266, 19.763], [-4.142, 4.949, 19.791], [-14.256, 5.023, 20.866], [-7.501, 4.961, 20.894], [-0.847, 4.973, 20.843], [-16.379, 2.137, 20.795], [-9.662, 2.072, 20.861], [-2.997, 2.098, 20.846], [-11.966, 0.727, 21.775], [-5.172, 0.714, 21.86], [-18.698, 0.72, 21.898], [-11.847, 3.58, 21.905], [-5.324, 3.533, 21.974], [-18.564, 3.554, 21.849], [-7.493, 2.11, 22.929], [-0.817, 2.126, 22.904], [-14.181, 2.117, 22.857], [-9.659, 4.971, 22.897], [-2.986, 4.945, 22.914], [-16.396, 5.0, 22.869], [-10.847, 2.095, 23.983], [-4.143, 2.126, 24.066], [-17.522, 2.134, 24.021], [-13.021, 4.98, 23.987], [-6.315, 4.964, 24.047], [-19.724, 4.959, 24.043], [-8.687, 3.518, 25.037], [-1.83, 3.541, 25.057], [-15.231, 3.566, 24.912], [-8.492, 0.687, 25.045], [-2.007, 0.715, 25.075], [-15.288, 0.714, 25.143], [-4.178, 4.975, 26.116], [-17.586, 5.015, 26.03], [-10.872, 4.948, 26.018], [-6.341, 2.089, 26.113], [-19.696, 2.117, 26.117], [-13.018, 2.072, 26.027]]}}, {"contact_face": "(100)", "contact_strains_percent": [-0.9, -6.5], "area_angstrom2": 68.1, "formula": "Rh17Se42Sn35Zn40", "electron_barrier_eV": 1.11, "hole_barrier_eV": 1.18, "interface_energy_J_per_m2": 0.97, "rough_electron_barriers_at_the_semiconductors_upper_and_lower_faces_from_the_field_in_its_middle_eV": [1.19, 1.04], "k_mesh": [6, 2, 1], "largest_force_eV_per_angstrom": 0.106, "relaxation_settled": true, "thickest_mixed_layer_angstrom": 0.0, "contact_atoms": 52, "contact_atoms_over_3.6_angstrom_from_the_semiconductors": 41, "structure_from_the_learned_potential": {"lattice_angstrom": [[0.0, 5.667, 0.0], [-12.022, 0.0, 0.0], [-5.269, -1.677, 43.341]], "species": ["Rh", "Rh", "Rh", "Rh", "Sn", "Sn", "Sn", "Sn", "Sn", "Sn", "Sn", "Rh", "Se", "Zn", "Se", "Se", "Zn", "Zn", "Zn", "Se", "Zn", "Se", "Zn", "Se", "Se", "Se", "Se", "Zn", "Zn", "Zn", "Zn", "Zn", "Zn", "Se", "Se", "Se", "Se", "Se", "Se", "Zn", "Zn", "Zn", "Se", "Se", "Se", "Zn", "Zn", "Zn", "Se", "Se", "Se", "Zn", "Zn", "Zn", "Se", "Se", "Se", "Zn", "Zn", "Zn", "Se", "Se", "Se", "Zn", "Zn", "Zn", "Se", "Se", "Se", "Zn", "Zn", "Zn", "Se", "Se", "Se", "Zn", "Zn", "Zn", "Se", "Se", "Se", "Zn", "Zn", "Zn", "Zn", "Zn", "Zn", "Se", "Se", "Se", "Se", "Zn", "Se", "Se", "Sn", "Sn", "Sn", "Sn", "Rh", "Rh", "Rh", "Rh", "Sn", "Sn", "Sn", "Sn", "Sn", "Sn", "Sn", "Sn", "Rh", "Rh", "Rh", "Rh", "Sn", "Sn", "Sn", "Sn", "Sn", "Sn", "Sn", "Sn", "Rh", "Rh", "Rh", "Rh", "Sn", "Sn", "Sn", "Sn", "Sn", "Sn", "Sn", "Sn"], "cartesian_positions_angstrom": [[-0.118, 3.415, -18.816], [-0.12, 0.527, -18.775], [-6.16, 3.434, -18.599], [-6.129, 0.582, -18.456], [-1.908, 1.965, -17.52], [-10.191, 4.749, -17.523], [-8.248, 1.959, -17.401], [-4.082, 4.899, -17.39], [-7.395, 4.742, -16.435], [-5.086, 2.088, -16.401], [-0.827, 4.818, -16.382], [-2.938, 3.414, -15.642], [-9.987, 1.501, -14.209], [-3.774, 5.413, -14.11], [-2.115, 1.632, -13.992], [-5.916, 1.263, -13.934], [-0.02, 0.264, -13.964], [-8.062, 5.729, -13.928], [-10.044, 2.79, -12.136], [-0.002, 4.301, -12.096], [-5.969, 2.828, -12.01], [-8.016, 4.197, -12.044], [-2.002, 2.878, -11.912], [-4.002, 4.257, -11.951], [-10.019, 1.432, -10.067], [-6.031, 1.414, -10.014], [-1.98, 1.405, -9.98], [-8.034, 5.651, -10.042], [-11.993, 5.651, -10.037], [-4.012, 5.7, -9.974], [-10.015, 2.821, -8.03], [-6.021, 2.84, -8.01], [-1.991, 2.844, -7.999], [-8.023, 4.252, -8.021], [-12.01, 4.248, -8.021], [-4.008, 4.242, -8.001], [-2.004, 1.417, -6.011], [-10.018, 1.417, -6.011], [-6.011, 1.417, -6.011], [0.0, 0.0, -6.011], [-8.014, 0.0, -6.011], [-4.007, 0.0, -6.011], [0.0, 4.25, -4.007], [-8.014, 4.25, -4.007], [-4.007, 4.25, -4.007], [-10.018, 2.834, -4.007], [-6.011, 2.834, -4.007], [-2.004, 2.834, -4.007], [-10.018, 1.417, -2.004], [-6.011, 1.417, -2.004], [-2.004, 1.417, -2.004], [-8.014, 0.0, -2.004], [-4.007, 0.0, -2.004], [0.0, 0.0, -2.004], [-8.014, 4.25, 0.0], [-4.007, 4.25, 0.0], [0.0, 4.25, 0.0], [-6.011, 2.834, 0.0], [-2.004, 2.834, 0.0], [-10.018, 2.834, 0.0], [-6.011, 1.417, 2.004], [-2.004, 1.417, 2.004], [-10.018, 1.417, 2.004], [-4.007, 0.0, 2.004], [0.0, 0.0, 2.004], [-8.014, 0.0, 2.004], [-4.007, 4.25, 4.007], [0.0, 4.25, 4.007], [-8.014, 4.25, 4.007], [-2.004, 2.834, 4.007], [-10.018, 2.834, 4.007], [-6.011, 2.834, 4.007], [-2.004, 1.417, 6.011], [-10.018, 1.417, 6.011], [-6.011, 1.417, 6.011], [0.0, 0.0, 6.011], [-8.014, 0.0, 6.011], [-4.007, 0.0, 6.011], [-4.015, 4.238, 7.986], [-0.018, 4.237, 7.998], [-7.999, 4.244, 8.037], [-10.008, 2.869, 7.976], [-2.015, 2.81, 8.053], [-6.02, 2.78, 8.07], [-4.035, 5.803, 9.857], [-0.057, 5.697, 9.943], [-7.92, 5.697, 10.002], [-10.002, 1.366, 9.911], [-2.004, 1.493, 10.148], [-6.024, 1.493, 10.151], [-4.227, 4.209, 11.751], [-10.042, 2.725, 11.908], [-11.864, 4.377, 12.022], [-8.187, 4.326, 12.224], [-2.041, 3.059, 12.792], [-6.464, 2.522, 13.35], [-10.265, 0.608, 13.648], [-4.158, 0.263, 13.736], [-8.518, 4.615, 14.848], [-2.403, 1.726, 14.99], [-8.358, 1.794, 15.073], [-2.377, 4.536, 15.152], [-4.549, 3.176, 15.755], [-6.347, 0.222, 15.763], [-0.257, 0.334, 15.752], [-10.544, 3.203, 15.826], [-1.374, 3.081, 17.072], [-7.451, 3.237, 17.029], [-3.34, 0.368, 17.1], [-9.37, 0.282, 17.041], [-11.408, 4.564, 18.164], [-5.382, 4.588, 18.099], [-11.375, 1.705, 18.156], [-5.42, 1.752, 18.083], [-7.443, 0.321, 19.198], [-1.416, 0.316, 19.227], [-9.366, 3.162, 19.214], [-3.351, 3.146, 19.191], [-10.46, 0.312, 20.382], [-4.434, 0.315, 20.305], [-0.332, 3.139, 20.356], [-6.361, 3.162, 20.3], [-8.403, 1.739, 21.388], [-2.387, 1.72, 21.392], [-8.414, 4.566, 21.44], [-2.368, 4.575, 21.414], [-4.412, 3.156, 22.444], [-10.446, 3.159, 22.586], [-6.361, 0.305, 22.46], [-0.352, 0.31, 22.618], [-7.497, 3.135, 23.657], [-1.452, 3.166, 23.645], [-9.312, 0.338, 23.713], [-3.324, 0.296, 23.7]]}, "structure_relaxed_in_r2scan": {"lattice_angstrom": [[0.0, 5.667, 0.0], [-12.022, 0.0, 0.0], [-5.253, -1.662, 43.329]], "species": ["Rh", "Rh", "Rh", "Rh", "Sn", "Sn", "Sn", "Sn", "Sn", "Sn", "Sn", "Rh", "Se", "Zn", "Se", "Se", "Zn", "Zn", "Zn", "Se", "Zn", "Se", "Zn", "Se", "Se", "Se", "Se", "Zn", "Zn", "Zn", "Zn", "Zn", "Zn", "Se", "Se", "Se", "Se", "Se", "Se", "Zn", "Zn", "Zn", "Se", "Se", "Se", "Zn", "Zn", "Zn", "Se", "Se", "Se", "Zn", "Zn", "Zn", "Se", "Se", "Se", "Zn", "Zn", "Zn", "Se", "Se", "Se", "Zn", "Zn", "Zn", "Se", "Se", "Se", "Zn", "Zn", "Zn", "Se", "Se", "Se", "Zn", "Zn", "Zn", "Se", "Se", "Se", "Zn", "Zn", "Zn", "Zn", "Zn", "Zn", "Se", "Se", "Se", "Se", "Zn", "Se", "Se", "Sn", "Sn", "Sn", "Sn", "Rh", "Rh", "Rh", "Rh", "Sn", "Sn", "Sn", "Sn", "Sn", "Sn", "Sn", "Sn", "Rh", "Rh", "Rh", "Rh", "Sn", "Sn", "Sn", "Sn", "Sn", "Sn", "Sn", "Sn", "Rh", "Rh", "Rh", "Rh", "Sn", "Sn", "Sn", "Sn", "Sn", "Sn", "Sn", "Sn"], "cartesian_positions_angstrom": [[-0.105, 3.414, -18.81], [-0.144, 0.521, -18.744], [-6.181, 3.43, -18.633], [-6.133, 0.561, -18.373], [-1.924, 1.995, -17.526], [-10.177, 4.746, -17.529], [-8.25, 1.941, -17.408], [-4.082, 4.882, -17.373], [-7.402, 4.675, -16.388], [-5.087, 2.108, -16.384], [-0.814, 4.786, -16.384], [-2.948, 3.406, -15.582], [-9.99, 1.511, -14.218], [-3.785, 5.428, -14.102], [-2.106, 1.598, -13.981], [-5.915, 1.28, -13.927], [-0.011, 0.248, -13.957], [-8.066, 5.737, -13.921], [-10.039, 2.78, -12.14], [0.006, 4.294, -12.09], [-5.971, 2.846, -12.012], [-8.018, 4.205, -12.041], [-1.993, 2.877, -11.919], [-4.0, 4.258, -11.953], [-10.019, 1.431, -10.064], [-6.032, 1.42, -10.013], [-1.98, 1.406, -9.978], [-8.033, 5.653, -10.042], [-11.994, 5.652, -10.038], [-4.016, 5.707, -9.979], [-10.016, 2.818, -8.03], [-6.022, 2.84, -8.01], [-1.993, 2.844, -7.998], [-8.023, 4.256, -8.023], [-12.01, 4.251, -8.022], [-4.009, 4.247, -8.007], [-2.004, 1.417, -6.011], [-10.018, 1.417, -6.011], [-6.011, 1.417, -6.011], [0.0, 0.0, -6.011], [-8.014, 0.0, -6.011], [-4.007, 0.0, -6.011], [0.0, 4.25, -4.007], [-8.014, 4.25, -4.007], [-4.007, 4.25, -4.007], [-10.018, 2.834, -4.007], [-6.011, 2.834, -4.007], [-2.004, 2.834, -4.007], [-10.018, 1.417, -2.004], [-6.011, 1.417, -2.004], [-2.004, 1.417, -2.004], [-8.014, 0.0, -2.004], [-4.007, 0.0, -2.004], [0.0, 0.0, -2.004], [-8.014, 4.25, 0.0], [-4.007, 4.25, 0.0], [0.0, 4.25, 0.0], [-6.011, 2.834, 0.0], [-2.004, 2.834, 0.0], [-10.018, 2.834, 0.0], [-6.011, 1.417, 2.004], [-2.004, 1.417, 2.004], [-10.018, 1.417, 2.004], [-4.007, 0.0, 2.004], [0.0, 0.0, 2.004], [-8.014, 0.0, 2.004], [-4.007, 4.25, 4.007], [0.0, 4.25, 4.007], [-8.014, 4.25, 4.007], [-2.004, 2.834, 4.007], [-10.018, 2.834, 4.007], [-6.011, 2.834, 4.007], [-2.004, 1.417, 6.011], [-10.018, 1.417, 6.011], [-6.011, 1.417, 6.011], [0.0, 0.0, 6.011], [-8.014, 0.0, 6.011], [-4.007, 0.0, 6.011], [-4.017, 4.236, 7.981], [-0.017, 4.238, 7.986], [-7.993, 4.245, 8.032], [-10.006, 2.877, 7.969], [-2.015, 2.824, 8.036], [-6.02, 2.77, 8.078], [-4.033, 5.803, 9.85], [-0.054, 5.688, 9.935], [-7.917, 5.707, 9.999], [-10.008, 1.358, 9.878], [-1.996, 1.492, 10.107], [-6.014, 1.492, 10.148], [-4.196, 4.232, 11.776], [-10.038, 2.716, 11.872], [-11.886, 4.351, 12.007], [-8.216, 4.33, 12.2], [-2.056, 2.952, 12.721], [-6.498, 2.641, 13.483], [-10.279, 0.579, 13.616], [-4.164, 0.292, 13.758], [-8.564, 4.601, 14.841], [-2.379, 1.742, 15.0], [-8.396, 1.76, 15.108], [-2.362, 4.532, 15.11], [-4.522, 3.175, 15.787], [-6.361, 0.186, 15.749], [-0.266, 0.321, 15.732], [-10.477, 3.182, 15.948], [-1.4, 3.088, 17.094], [-7.433, 3.205, 17.053], [-3.326, 0.366, 17.104], [-9.358, 0.269, 17.095], [-11.408, 4.563, 18.161], [-5.381, 4.594, 18.081], [-11.362, 1.708, 18.161], [-5.404, 1.759, 18.104], [-7.438, 0.322, 19.198], [-1.426, 0.334, 19.215], [-9.346, 3.176, 19.216], [-3.332, 3.144, 19.19], [-10.468, 0.311, 20.425], [-4.437, 0.31, 20.302], [-0.323, 3.148, 20.367], [-6.345, 3.179, 20.31], [-8.397, 1.753, 21.361], [-2.391, 1.724, 21.417], [-8.422, 4.571, 21.487], [-2.365, 4.572, 21.42], [-4.441, 3.17, 22.433], [-10.457, 3.156, 22.572], [-6.348, 0.315, 22.46], [-0.356, 0.312, 22.628], [-7.5, 3.132, 23.685], [-1.454, 3.201, 23.673], [-9.308, 0.352, 23.737], [-3.33, 0.277, 23.7]]}}], "notes_on_the_results": {"notes": ["the search could add or remove atoms at the chemical potentials given, as if from a reservoir, and the interface energy includes what that gained; had the two crystals been their only source, with pure elements left over, the same cells would give 1.30 J/m², or less if those elements reacted in turn", "the calculated gap is 0.2 to 0.4 eV narrower than the measured one"]}, "run_times": ["structure search with the learned potential PET-MAD, 2 runs (134 to 228 atoms): 773 to 989 s each on 16 vCPUs (AMD EPYC).", "r²SCAN relaxation in our DFT code (228 atoms): 670 s on 60 vCPUs (AMD EPYC).", "r²SCAN single point in our DFT code (228 atoms): 2,196 s on 60 vCPUs (Intel Xeon).", "r²SCAN relaxation in our DFT code (134 atoms): 143 s on 16 vCPUs (AMD EPYC).", "r²SCAN single point in our DFT code (134 atoms): 235 s on 16 vCPUs (AMD EPYC)."]}